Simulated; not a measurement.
{"formula": "Sr3Au2Al7", "space_group": "R-3m", "property": "electric field gradients and quadrupole couplings", "method": {"name": "r²SCAN", "program": "dft", "known_error": "These runs use's own PAW data, which differ from the ground state's."}, "notes": ["The gradients are for atoms at rest. Vzz is the tensor's principal value of largest size. A coupling is the size of eQVzz/h, for the isotope's tabulated quadrupole moment Q (Stone, IAEA, INDC(NDS)-0833, 2021). A site's number counts its element's sites in the structure's order.", "Spin–orbit coupling is left out, which can move the gradients at and beside Au. In our tests it moved some heavy elements' by next to nothing, and Bi's in Bi₂Se₃ by over half."], "caution": "Some of these results are doubtful; see the notes after them.", "structure": {"cell": {"a": 5.78, "c": 27.023}, "sites": [["Sr", "3a", 0, 0, 0], ["Sr", "6c", 0, 0, 0.1439], ["Au", "6c", 0, 0, 0.3365], ["Al", "3b", 0, 0, 0.5], ["Al", "18h", 0.1633, 0.8367, 0.2548]], "relaxed_in": "r²SCAN", "starting_structure": "a calculated one from the Alexandria database"}, "values": {"sites": {"Sr1": {"Vzz_1e21_V_per_m2": 5.4, "asymmetry": 0.0, "isotope": "87Sr", "quadrupole_coupling_size_MHz": 39.8, "highest_NQR_line_MHz": 6.64}, "Sr2": {"Vzz_1e21_V_per_m2": -1.21, "asymmetry": 0.0, "isotope": "87Sr", "quadrupole_coupling_size_MHz": 8.93, "highest_NQR_line_MHz": 1.49}, "Au": {"Vzz_1e21_V_per_m2": -17.7, "asymmetry": 0.0, "Vzz_axis": "along c", "isotope": "197Au", "quadrupole_coupling_size_MHz": 235, "highest_NQR_line_MHz": 117}, "Al1": {"Vzz_1e21_V_per_m2": 0.67, "asymmetry": 0.0, "isotope": "27Al", "quadrupole_coupling_size_MHz": 2.38, "highest_NQR_line_MHz": 0.713}, "Al2": {"Vzz_1e21_V_per_m2": 0.95, "asymmetry": 0.97, "isotope": "27Al", "quadrupole_coupling_size_MHz": 3.36, "highest_NQR_line_MHz": 0.893}}}, "ground_state": {"method": "r²SCAN", "program": "dft", "energy_above_hull_meV_per_atom": 61, "magnetic_order": "none"}, "notes_on_the_results": {"notes": ["By Löwdin's projections in the DFT code, Au's d orbitals hold 9.59 electrons, and dxy + dx²−y² − (dxz + dyz)/2 − dz² is +0.09, with z along the axis of Vzz. These counts move charge from anions to cations, so they compare only between sites with like neighbours, and to about 0.03 electron. A positive imbalance makes Vzz more positive, but uneven p orbitals, which aren't counted, often outweigh it.", "The gradient at Au is less sure than the known error says. Those of linear gold(I) were 11 to 38% too small, and those of square-planar gold(III) up to 1.9 mm/s off, most of all where the measured one is near zero.", "At Sr1, Sr2, Al1 and Al2, a coarser mesh of k-points may change the gradient by up to a quarter, or by 0.04 × 10²¹ V/m² where it is small.", "Where the asymmetry is near 1, Vzz's sign and axis say little."]}, "run_times": {"this_property": ["r²SCAN single point with electric field gradients (12 atoms, 864 k-points): 32 s on 4 vCPUs (Intel Xeon).", "r²SCAN single point with electric field gradients on a coarser k-mesh as a check (12 atoms, 392 k-points): 12 s on 4 vCPUs (Intel Xeon).", "r²SCAN single point (12 atoms, 392 k-points): 21 s on 4 vCPUs (AMD EPYC).", "Together these used 4.3 vCPU-minutes."]}}